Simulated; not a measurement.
{"formula": "PbSe", "space_group": "Fm-3m", "property": "the elastic constants, and the bulk, shear and Young's moduli", "method": {"name": "small strains, starting from the crystal as relaxed in r²SCAN", "program": "our DFT code", "run_in": "r²SCAN", "as_run": ["Our DFT code strained the relaxed crystal, in r²SCAN."], "in_general": "The cell is strained slightly along each independent direction, its atoms are relaxed, and the elastic constants are read from the stresses, in the ground state's own method and magnetic order. The moduli are Hill's means for a dense polycrystal at 0 K. They say how a perfect crystal gives at first, and nothing of when it yields or breaks. Our DFT code, VASP or ABINIT gives the forces and stresses, and our own scripts fit the constants to them. Outside our DFT code they also relax the atoms, and they correct VASP's stress for its cutoff."}, "notes": ["Our DFT code strained the relaxed crystal, in r²SCAN."], "caution": "Some of these results are doubtful; see the notes after them.", "values": {"bulk_modulus_in_GPa": 52, "shear_modulus_in_GPa": 30, "Young's_modulus_in_GPa": 74}, "structure": {"cell": {"a": 6.177}, "sites": [["Pb", "4a", 0, 0, 0], ["Se", "4b", 0.5, 0.5, 0.5]], "relaxed_in": "r²SCAN", "starting_structure": "a measured one from the Crystallography Open Database"}, "notes_on_the_results": {"notes": ["Elastic constants in GPa (atoms relaxed under strains of about 1%): C₁₁ = 128, C₁₂ = 13.4, C₄₄ = 18.3.", "A polycrystal, by Hill's mean: bulk modulus 51.7 GPa, shear modulus 29.6 GPa, Young's modulus 74.5 GPa, Poisson's ratio 0.26. The crystal is so anisotropic that the mean is only a rough guide, since Reuss's and Voigt's bounds put the shear modulus between 25.2 and 34.0 GPa."]}, "run_times": {"this_calculation": ["Our DFT code, r²SCAN relaxation in a fixed cell for the elastic constants, 2 runs (2 atoms, 1,024 k-points, 1 step): 7 s each on 4 vCPUs (Intel Xeon)."]}}